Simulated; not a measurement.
{"formula": "U6Ni", "space_group": "I4/mcm", "property": "optical response and colour of a metal", "method": {"name": "r²SCAN", "program": "dft", "known_error": "In our tests on 21 metals, its reflectance near 633 nm missed the measured one by 4 percentage points in the median, but by 19 to 28 in copper, TiN and AuAl₂, and in an earlier test by 38 in VN."}, "notes": ["The spectrum is that of independent particles, without local fields or spin–orbit coupling. The free electrons' damping isn't calculated, but taken as 0.1 eV. The transitions between bands are smeared by 0.1 eV, and their lifetimes, which would smooth peaks and dips, are left out.", "A reflectance is a flat surface's at normal incidence, and the colour is that of its mirror reflection in daylight. They and ε are means over polarisations. The film is free-standing and has that mean ε, and the sunlight is AM1.5G. The sphere is far smaller than the wavelength, and a value for a range is a mean over photon energy.", "These are the figures of the magnetic order that is given, and can change much with that order. The plasma energy and colour can be far off if the moments are false. Correlation, which makes the electrons of a narrow f band heavier, is left out, so the real plasma energies are probably lower. r²SCAN misplaces the f levels of uranium, so the transitions from or to them are unreliable.", "The lowest plasmon is taken as the first energy at which ε₁ rises through zero with an ε₂ under 2, or under 5 if that zero is sharp. The strongest peak of energy loss can lie far higher. Over 8 eV ε₁ often grazes zero, so the plasmon can be many eV wide, and another zero could have counted. Its energy hasn't been tested against measurement.", "The remaining notes are on the crystal's structure and ground state.", "A partly filled 5f shell has several states in r²SCAN, and a calculation can end in one that is up to 0.1 eV per atom above the lowest, with another gap and another ranking of the magnetic orders. In our tests, r²SCAN's volumes for metals with moments on uranium ran from 4% too small to 7% too large.", "DFT can miss strong correlation in the 5f bands of uranium, so the real states at the Fermi level may be quite different.", "r²SCAN can give a metal moments that are too large, or that the real one lacks, and can choose the wrong order."], "caution": "The crystal's structure or ground state is in some doubt; see the notes after the results.", "values": {"unscreened_plasma_energy_of_free_electrons_eV": 2.61, "least_unscreened_plasma_energy_over_polarisations_eV": 2.18, "polarisation_of_plasmon_and_onset": "along c", "lowest_plasmon_eV": 14.89, "interband_onset_eV": null, "reflectance_percent": {"450 nm": 65, "550 nm": 67, "633 nm": 70, "650 nm": 70}, "permittivity_at_633_nm": {"ε1": -13, "ε2": 41}, "interband_ε2": {"0.5 eV": 201, "0.75 eV": 136, "1 eV": 93, "1.25 eV": 71, "1.5 eV": 57, "2 eV": 40, "3 eV": 25, "5 eV": 14}, "plasmonic_quality_−ε1/ε2_at_633_nm": 0.31, "colour_CIELAB": {"L*": 86, "a*": 1, "b*": 3, "C*": 3}, "sunlight_absorbed_by_an_opaque_piece_percent": 28, "daylight_through_a_10_nm_film_percent": 10, "width_of_hyperbolic_range_eV": 0.0, "absorption_of_a_small_sphere_in_water_um2_per_um3": {"400 to 700 nm": 8.1, "700 to 1350 nm": 2.2}, "mean_interband_ε2_from_800_to_2500_nm": 104}, "structure": {"cell": {"a": 10.29, "c": 5.069}, "sites": [["U", "8h", 0.0943, 0.5943, 0], ["U", "16k", 0.1096, 0.2163, 0], ["Ni", "4a", 0, 0, 0.25]], "relaxed_in": "r²SCAN", "starting_structure": "a measured one from the Crystallography Open Database"}, "ground_state": {"method": "r²SCAN", "program": "dft", "energy_above_hull_meV_per_atom": 69, "magnetic_order": "ferromagnetic", "kind_of_order_is_decided_in_this_method": false}, "notes_on_the_results": {"notes": ["The free electrons' plasma energy is 2.61 eV (2.2 across c and 3.3 along c). The plasmon is given for light polarised along c, where the crystal conducts best. With the transitions between bands, the lowest plasmon lies at 14.89 eV, where that polarisation's ε₁ rises through zero and ε₂, with the free electrons' part, is 0.68.", "For light polarised along c, the ε₂ of the transitions between bands is already over 1 at 0.3 eV, the lowest energy that is looked at, so no onset is given. A clear window, in which it stays under 1 just above the plasmon, is looked for only where the plasmon lies under 5 eV.", "At 633 nm, depending on the polarisation, it reflects 69% across c and 72% along c, a contrast of 3 points.", "The absorption of a small sphere of it in water has no strong, clear peak between 0.5 and 5 eV, but rises to 34 μm² per μm³ by 5 eV. The sphere's plasmon needs ε₁ near −3.5 and a small ε₂.", "The remaining notes are on the crystal's structure and ground state.", "The ground state's moments on uranium are the spins alone, without the orbital moments that spin–orbit coupling brings. The real moments on uranium, and their order, may be quite different, and in many such metals they vanish.", "The magnetic order is undecided, since the lowest states are too close to rank with confidence."]}, "run_times": {"this_property": ["r²SCAN single point with independent-particle optics (14 atoms, 768 k-points, 232 empty bands, k·p interpolation between the k-points, spin-polarised): 2.0 h on 16 vCPUs (AMD EPYC)."]}}